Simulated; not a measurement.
{"material": "amorphous SiO₂/largely crystalline HfO₂ with an oxide layer of 50% Nb and 50% Tm", "family": "dipole layers between amorphous silica and largely crystalline hafnia", "design": {"dopant": "Tm", "codopant": "Nb", "share": 50}, "added_cations_1e14_per_cm2": {"Nb": 3.63, "Tm": 3.63}, "method": "Learned potentials made this structure. NEP89 quenched the two films, and PET-MAD relaxed them, and then, with every mass set to 25 u, melted the middle of the stack at 5000 K, held it at 3200 K for 4.5 ps, cooled it to 1400 K in 9 ps and then to 100 K, and relaxed it. r²SCAN in our DFT code at 500 eV (PAW, Γ point, dipole correction) then relaxed it for up to 12 steps, towards 0.12 eV/Å. Atoms tagged 0 stayed where the potentials put them, and those tagged 2 moved as one body. The undoped stacks' and crystalline oxides' values were calculated beforehand in our DFT code, with the same PAW files. A threshold shift is the vacuum step of a blank, which is the same stack with a layer of HfO₂, less this stack's. The learned potential is poor for open 4f shells, so it melted Lu in place of Tm, and only the DFT relaxation tells the two apart. There Tm is trivalent, with its 4f electrons held in the core, so their levels are left out of the gap.", "check_against_measurements": "This method missed its check: for six elements, differences between mean shifts were 0.32 V off, where 0.25 was allowed and predicting no change gives 0.44. That supports a large change's direction, and not its size. The other quantities are unchecked. No measured shift was compared for Nb. No measured shift was compared for Tm.", "limits": "There is no silicon channel, gate metal or fixed charge, and the layer was put at the interface by hand. The potentials have no explicit long-range electrostatics. PET-MAD's energies favour large dipoles more than r²SCAN's do, so it probably exaggerates differences between layers. The slab's free faces can set its gap. The melt's height is fixed by an assumed volume for each oxide, which the added thickness mostly repeats.", "note": "This is one small glass. Its step scatters from glass to glass by 0.6 to 1.2 V, depending on the layer, so only the mean of many is a prediction. A state's shares are as our DFT code divides it among the atoms, and another division would give other shares.", "caution": "Some of these results are doubtful; see the notes after them.", "zero_of_the_shifts": "The blank only adds HfO₂ to HfO₂, which should shift nothing, yet its vacuum step lies 0.26 ± 0.05 V from that of the stack with no layer, for an unknown cause. So the zero of these shifts is unsure by about that much, and those from the blank were mostly more negative than the measured ones. This layer's mean shift is negative from the blank and positive from the stack with no layer, so the calculation doesn't show which way it moves a threshold.", "threshold_shift_of_all_cells_V": {"mean": -0.153, "standard_error": 0.073, "cells": 128, "mean_from_the_stack_with_no_layer": 0.112}, "r2SCAN": {"vacuum_step_hafnia_less_silica_eV": -0.208, "slab_gap_eV": 3.769, "highest_filled_state_shares": {"O": 0.95, "Si": 0.0, "Hf": 0.04, "Nb": 0.0, "Tm": 0.0}, "lowest_empty_state_shares": {"O": 0.38, "Si": 0.01, "Hf": 0.12, "Nb": 0.41, "Tm": 0.07}, "threshold_shift_V": -0.676, "largest_force_left_eV_per_angstrom": 0.117, "dopants": {"Nb": {"effective_coordination_number": 4.2, "oxygen_bond_angstrom": 1.884, "share_of_its_oxygens_on_Si": 0.0, "share_of_its_oxygens_on_Hf": 0.72}, "Tm": {"effective_coordination_number": 5.48, "oxygen_bond_angstrom": 2.251, "share_of_its_oxygens_on_Si": 0.05, "share_of_its_oxygens_on_Hf": 0.7}}, "Si_O_Si_bridges": 48, "oxygens_on_one_Si": 0, "O_O_bonds": 0}, "structure_from_the_learned_potentials": {"cell_angstrom": [10.5, 10.5, 30.0], "elements": "O Si O O O O Si O O O Si O O Si O O Si Si Si O O Si O O O Si Si O Si O O O Si O O Si Si O O Si O Si O Si O O O O Si Si O O Si O O Si O O Si O O O O O O O Si O O O Si O O O Hf O O O O O Hf O O Hf O O Hf O O O Hf O O O Hf O O O Hf O Hf O O O O O O O O O O O Hf O O Hf Hf Hf O O Hf O O Hf Hf Hf Hf Hf Hf Hf O O O Hf Hf Hf O O O O O O Hf O O O O O Nb Tm O O O O Tm O O Nb O O O O Nb Tm O O Tm Nb", "tags": "010010001011001101110100101100110100100110001000000100100001011101101111112212221112112212212112212111222112122222112122222121222111111121111212111111111111111111111111", "positions_angstrom": [[7.891, 5.193, 6.612], [9.325, 1.797, 10.688], [6.822, 0.282, 8.341], [1.609, 0.13, 8.292], [1.86, 1.553, 10.583], [0.536, 1.276, 6.17], [8.693, 3.921, 7.276], [8.406, 7.182, 8.313], [3.936, 1.108, 12.182], [0.491, 7.145, 8.205], [8.794, 4.688, 10.38], [7.804, 1.704, 10.163], [2.058, 3.404, 5.662], [9.74, 7.282, 9.251], [9.66, 6.097, 10.412], [7.059, 8.911, 10.228], [4.563, 2.6, 8.55], [2.333, 7.988, 11.683], [3.193, 5.116, 11.73], [7.265, 5.031, 10.84], [5.439, 8.671, 8.045], [9.945, 9.344, 11.493], [3.94, 5.146, 5.523], [1.858, 6.798, 5.932], [3.004, 5.239, 10.121], [4.308, 0.776, 6.221], [5.999, 5.951, 11.279], [0.881, 8.717, 11.991], [6.03, 9.64, 9.195], [7.02, 7.79, 6.139], [5.988, 9.754, 12.464], [8.029, 7.098, 18.14], [7.302, 1.797, 8.607], [9.817, 8.729, 9.991], [4.41, 7.724, 5.777], [0.564, 7.515, 6.609], [7.078, 8.716, 11.836], [9.622, 7.086, 5.981], [4.414, 2.258, 5.473], [3.154, 2.235, 11.295], [9.776, 0.49, 11.598], [1.221, 1.483, 9.094], [6.127, 2.892, 8.648], [3.434, 6.524, 6.259], [4.787, 5.212, 12.079], [3.928, 3.719, 7.596], [5.436, 10.142, 5.864], [4.317, 1.161, 7.813], [8.194, 6.815, 6.732], [3.628, 3.622, 6.007], [8.135, 2.38, 7.323], [3.472, 9.006, 12.253], [0.884, 2.815, 6.591], [3.536, 6.479, 7.869], [10.137, 1.549, 9.32], [1.424, 10.497, 6.67], [8.848, 4.271, 8.836], [2.868, 0.084, 5.934], [5.616, 8.594, 6.428], [9.435, 3.382, 11.203], [0.703, 9.109, 6.351], [6.664, 7.164, 12.218], [2.754, 3.588, 12.134], [4.823, 10.16, 10.171], [10.112, 3.799, 6.502], [4.082, 2.667, 10.067], [3.642, 6.58, 9.451], [1.507, 2.741, 8.107], [5.205, 6.638, 10.009], [8.633, 8.803, 12.364], [4.539, 10.139, 11.782], [2.744, 7.798, 10.103], [10.394, 5.379, 17.999], [7.092, 8.655, 20.469], [10.057, 0.696, 22.998], [8.31, 10.08, 22.711], [10.0, 0.623, 20.926], [6.558, 9.758, 24.523], [8.308, 7.357, 22.519], [8.305, 2.107, 22.511], [8.443, 5.173, 17.526], [9.352, 8.461, 16.194], [10.185, 6.327, 20.867], [4.807, 8.611, 24.1], [1.591, 7.397, 18.895], [3.565, 1.457, 16.954], [1.306, 8.612, 24.104], [1.306, 4.834, 22.713], [6.198, 3.499, 20.688], [4.806, 10.081, 22.708], [8.306, 3.358, 24.097], [6.533, 2.47, 15.692], [8.307, 4.832, 22.711], [1.527, 10.13, 19.296], [8.255, 10.294, 19.937], [3.058, 2.065, 24.467], [3.061, 7.317, 24.476], [8.254, 4.894, 19.49], [6.557, 5.946, 23.002], [3.008, 5.723, 20.868], [1.16, 1.613, 20.373], [10.424, 3.341, 20.496], [4.804, 4.833, 22.712], [6.554, 7.318, 24.471], [6.556, 2.066, 24.465], [3.064, 8.8, 21.088], [6.714, 7.952, 15.385], [4.803, 7.358, 22.516], [3.046, 1.173, 20.956], [4.804, 2.107, 22.511], [10.053, 2.064, 24.47], [1.306, 10.082, 22.71], [3.056, 0.696, 22.996], [1.303, 7.36, 22.521], [5.605, 2.282, 18.281], [3.757, 3.395, 17.662], [8.308, 8.61, 24.102], [0.158, 1.821, 17.066], [3.055, 9.758, 24.524], [1.303, 2.109, 22.514], [4.805, 3.358, 24.097], [10.058, 9.757, 24.527], [10.054, 7.315, 24.479], [1.274, 8.339, 20.587], [10.056, 5.948, 23.005], [8.281, 3.285, 20.65], [1.305, 3.36, 24.099], [6.558, 0.695, 22.996], [3.055, 5.948, 23.004], [7.323, 1.542, 17.41], [4.401, 10.394, 19.216], [6.879, 5.342, 16.201], [4.15, 4.148, 15.705], [8.274, 7.007, 20.184], [4.964, 8.864, 20.505], [4.876, 5.22, 20.155], [6.556, 4.506, 24.525], [4.681, 7.317, 19.369], [7.648, 0.18, 15.839], [2.274, 4.832, 17.832], [8.017, 1.829, 19.423], [10.056, 4.505, 24.527], [4.955, 1.868, 20.262], [3.055, 4.506, 24.527], [1.406, 2.292, 18.49], [7.062, 10.032, 18.221], [6.43, 0.544, 20.929], [4.852, 5.09, 18.162], [5.927, 4.072, 15.187], [0.172, 9.054, 17.753], [0.947, 3.328, 15.874], [1.217, 0.125, 16.698], [2.437, 6.462, 12.339], [3.661, 3.404, 19.738], [3.375, 6.792, 17.664], [6.765, 4.803, 13.683], [3.41, 8.886, 17.049], [0.81, 5.158, 16.321], [9.456, 0.366, 17.994], [9.494, 5.594, 15.621], [9.675, 8.713, 19.794], [1.911, 6.53, 15.898], [2.99, 10.451, 17.827], [7.832, 6.432, 14.49], [8.831, 2.979, 17.161], [6.555, 6.105, 20.952], [1.144, 5.046, 19.823], [7.646, 9.012, 16.584]]}, "structure_after_r2SCAN": {"cell_angstrom": [10.5, 10.5, 30.0], "elements": "O Si O O O O Si O O O Si O O Si O O Si Si Si O O Si O O O Si Si O Si O O O Si O O Si Si O O Si O Si O Si O O O O Si Si O O Si O O Si O O Si O O O O O O O Si O O O Si O O O Hf O O O O O Hf O O Hf O O Hf O O O Hf O O O Hf O O O Hf O Hf O O O O O O O O O O O Hf O O Hf Hf Hf O O Hf O O Hf Hf Hf Hf Hf Hf Hf O O O Hf Hf Hf O O O O O O Hf O O O O O Nb Tm O O O O Tm O O Nb O O O O Nb Tm O O Tm Nb", "tags": "010010001011001101110100101100110100100110001000000100100001011101101111112212221112112212212112212111222112122222112122222121222111111121111212111111111111111111111111", "positions_angstrom": [[7.891, 5.193, 6.612], [9.32, 1.796, 10.69], [6.822, 0.282, 8.341], [1.609, 0.13, 8.292], [1.856, 1.576, 10.582], [0.536, 1.276, 6.17], [8.693, 3.921, 7.276], [8.406, 7.182, 8.313], [3.933, 1.097, 12.172], [0.491, 7.145, 8.205], [8.776, 4.697, 10.379], [7.803, 1.702, 10.157], [2.058, 3.404, 5.662], [9.74, 7.282, 9.251], [9.663, 6.102, 10.415], [7.12, 8.989, 10.21], [4.563, 2.6, 8.55], [2.367, 7.967, 11.699], [3.284, 5.1, 11.757], [7.22, 5.069, 10.648], [5.439, 8.671, 8.045], [9.975, 9.333, 11.485], [3.94, 5.146, 5.523], [1.858, 6.798, 5.932], [3.055, 5.215, 10.148], [4.308, 0.776, 6.221], [6.026, 5.998, 11.22], [0.891, 8.672, 12.007], [6.03, 9.64, 9.195], [7.02, 7.79, 6.139], [6.033, 9.838, 12.445], [8.889, 7.282, 17.649], [7.302, 1.797, 8.607], [9.846, 8.732, 9.98], [4.41, 7.724, 5.777], [0.564, 7.515, 6.609], [7.078, 8.761, 11.815], [9.622, 7.086, 5.981], [4.414, 2.258, 5.473], [3.162, 2.232, 11.304], [9.765, 0.47, 11.589], [1.221, 1.483, 9.094], [6.127, 2.892, 8.648], [3.434, 6.524, 6.259], [4.899, 5.179, 12.085], [3.928, 3.719, 7.596], [5.436, 10.142, 5.864], [4.317, 1.161, 7.813], [8.194, 6.815, 6.732], [3.628, 3.622, 6.007], [8.135, 2.38, 7.323], [3.509, 8.988, 12.237], [0.884, 2.815, 6.591], [3.536, 6.479, 7.869], [10.136, 1.547, 9.322], [1.424, 10.497, 6.67], [8.848, 4.271, 8.836], [2.868, 0.084, 5.934], [5.616, 8.594, 6.428], [9.416, 3.382, 11.191], [0.703, 9.109, 6.351], [6.566, 7.264, 12.092], [2.81, 3.587, 12.152], [4.816, 10.134, 10.165], [10.112, 3.799, 6.502], [4.082, 2.651, 10.062], [3.623, 6.572, 9.454], [1.507, 2.741, 8.107], [5.176, 6.66, 9.975], [8.665, 8.735, 12.348], [4.558, 10.142, 11.786], [2.703, 7.772, 10.102], [11.18, 5.456, 17.55], [7.756, 8.821, 19.993], [10.729, 0.88, 22.518], [8.982, 10.263, 22.231], [10.652, 0.771, 20.444], [7.23, 9.941, 24.043], [8.98, 7.54, 22.039], [8.977, 2.29, 22.032], [9.246, 5.305, 17.079], [9.899, 8.601, 15.494], [10.903, 6.521, 20.362], [5.479, 8.794, 23.62], [2.274, 7.563, 18.366], [4.165, 1.672, 16.565], [1.978, 8.796, 23.624], [1.978, 5.017, 22.234], [6.879, 3.665, 20.2], [5.478, 10.264, 22.228], [8.978, 3.541, 23.618], [7.39, 2.81, 15.174], [8.98, 5.015, 22.231], [2.158, 10.283, 18.789], [8.89, 10.452, 19.472], [3.73, 2.248, 23.987], [3.734, 7.5, 23.996], [8.959, 5.065, 19.026], [7.229, 6.129, 22.522], [3.694, 5.893, 20.39], [1.798, 1.754, 19.909], [11.081, 3.508, 20.096], [5.477, 5.016, 22.232], [7.226, 7.501, 23.991], [7.228, 2.249, 23.985], [3.702, 8.982, 20.608], [7.259, 8.149, 15.066], [5.475, 7.541, 22.036], [3.705, 1.371, 20.467], [5.477, 2.29, 22.031], [10.725, 2.247, 23.99], [1.978, 10.265, 22.231], [3.728, 0.88, 22.516], [1.976, 7.543, 22.041], [6.338, 2.459, 17.769], [4.629, 3.606, 17.125], [8.98, 8.793, 23.622], [0.869, 1.969, 16.525], [3.728, 9.942, 24.044], [1.975, 2.292, 22.034], [5.477, 3.541, 23.617], [10.73, 9.94, 24.047], [10.726, 7.498, 24.0], [1.922, 8.472, 20.07], [10.728, 6.131, 22.525], [8.963, 3.439, 20.178], [1.977, 3.543, 23.62], [7.231, 0.878, 22.516], [3.728, 6.131, 22.524], [8.047, 1.752, 16.905], [5.069, 10.577, 18.767], [7.691, 5.576, 15.762], [4.995, 4.404, 15.209], [8.974, 7.181, 19.698], [5.605, 9.028, 20.069], [5.577, 5.391, 19.698], [7.228, 4.689, 24.045], [5.342, 7.504, 18.923], [8.101, 0.389, 15.297], [3.055, 4.973, 17.324], [8.755, 1.99, 18.918], [10.728, 4.688, 24.047], [5.609, 2.042, 19.789], [3.727, 4.689, 24.047], [1.907, 2.476, 18.056], [7.696, 10.226, 17.761], [7.114, 0.742, 20.449], [5.643, 5.311, 17.706], [6.773, 4.397, 14.635], [0.777, 9.152, 17.183], [1.691, 3.444, 15.343], [1.899, 0.235, 16.223], [2.512, 6.444, 12.35], [4.379, 3.586, 19.195], [4.113, 6.979, 17.178], [7.699, 5.201, 13.216], [4.144, 9.078, 16.567], [1.625, 5.269, 15.867], [10.027, 0.46, 17.269], [10.32, 5.762, 15.212], [10.338, 8.908, 19.286], [2.662, 6.68, 15.402], [3.656, 10.603, 17.386], [8.739, 6.85, 14.224], [9.581, 3.157, 16.682], [7.248, 6.281, 20.469], [1.869, 5.144, 19.365], [8.254, 9.276, 16.12]]}, "notes_on_the_results": {"known_limit": "Where our DFT code holds a lanthanide's 4f shell in the core, it uses pslibrary's PAW files with an added f projector. That projector was set by agreement with VASP, so a repeat in VASP isn't wholly independent. "}, "run_times": ["melt and quench of 2 cells with the learned potential PET-MAD, 64 runs (168 atoms): 2,195 to 6,364 s each on 4 vCPUs (AMD EPYC, Intel Xeon).", "r²SCAN relaxation in our DFT code, 128 runs (168 atoms): 156 to 834 s each on 16 vCPUs (AMD EPYC, Intel Xeon).", "HSE06 single point in our DFT code, 4 runs (168 atoms): 662 to 961 s each on 16 vCPUs (AMD EPYC)."]}